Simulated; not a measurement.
{"formula": "Sr2IrAgAl4", "space_group": "Amm2", "property": "relaxed structure and formation energy", "method": {"name": "r²SCAN", "program": "dft", "known_error": "On alloys and other crystals with few anions or none in our tests, it missed measured formation enthalpies by 0.05 eV per atom and volumes by 1.5% on average. Its competing phases and elements may have used any of our builds. Put on one zero, their energies agreed within 0.13 meV per atom in nine of ten, but about one magnetic run in fifty ended in another state."}, "notes": ["A learned potential took the relaxation's first steps, and DFT finished it. No distortion of lower symmetry was looked for, except any that an order of spins or orbitals brings, so the crystal may be unstable against one.", "The values with spin–orbit coupling rest on a further run, with no atom moved. All the others leave it out.", "The hull is built from a list of measured and predicted phases of these elements, in the same method. Most of those were relaxed by a learned potential and then loosely by DFT, which in a few left the potential's cell as it was.", "In our tests the cohesive energies of 22 transition metals missed by 0.4 eV per atom on average, and a compound carries its elements' errors in proportion.", "The states at the Fermi level are averaged over about 0.1 eV.", "A label such as Sr1 counts that element's sites, in the structure's order.", "The formation energy is relative to fcc Sr (ferromagnetic in r²SCAN, unlike the real metal; the moments lower that metal by about 8 meV per Sr atom), fcc Ir, fcc Ag and fcc Al.", "Our list of phases has no other structure of this formula, so none was compared."], "structure": {"cell": {"a": 7.481, "b": 4.251, "c": 11.537}, "sites": [["Sr", "2a", 0, 0, 0], ["Sr", "2b", 0.5, 0, 0.0958], ["Ir", "2a", 0, 0, 0.2669], ["Ag", "2b", 0.5, 0, 0.8225], ["Al", "4c", 0.1775, 0, 0.7283], ["Al", "4c", 0.2982, 0, 0.3674]], "relaxed_in": "r²SCAN", "before_relaxation": {"source": "a calculated one from the Open Quantum Materials Database", "space_group": "Amm2", "cell": {"a": 7.51, "b": 4.254, "c": 11.442}, "sites": [["Sr", "2a", 0, 0, 0], ["Sr", "2b", 0.5, 0, 0.0983], ["Ir", "2a", 0, 0, 0.2685], ["Ag", "2b", 0.5, 0, 0.8236], ["Al", "4c", 0.1784, 0, 0.7256], ["Al", "4c", 0.2964, 0, 0.3737]]}}, "values": {"formation_energy_eV_per_atom": -0.495, "energy_above_hull_meV_per_atom": 58, "cohesive_energy_eV_per_atom": 3.99, "band_gap_eV": 0.0, "states_at_fermi_level_per_eV_per_atom": 0.46, "unenhanced_sommerfeld_coefficient_mJ_per_K2_per_mol_of_atoms": 1.08, "density_g_per_cm3": 5.28, "volume_Å3_per_atom": 22.93, "magnetic_order": "none", "formation_energy_with_spin_orbit_eV_per_atom": -0.493, "band_gap_with_spin_orbit_eV": 0.0, "states_at_fermi_level_with_spin_orbit_per_eV_per_atom": 0.46, "dimensions_of_bonding": 3, "is_polar": true, "nearest_neighbours_Å": {"Ir–Al": 2.51, "Ag–Al": 2.65, "Sr–Ir": 3.08, "Sr–Ag": 3.15}, "neighbours": {"Sr1": "3 Ir (1 at 3.08 and 2 at 3.43 Å), 10 Al (2 at 3.40, 4 at 3.44 and 4 at 3.64 Å) and 2 Sr at 3.90 Å", "Sr2": "3 Ag (1 at 3.15 and 2 at 3.37 Å), 10 Al (2 at 3.48, 4 at 3.56 and 4 at 3.71 Å) and 2 Sr at 3.90 Å", "Ir": "6 Al (2 at 2.51 and 4 at 2.55 Å) and 3 Sr (1 at 3.08 and 2 at 3.43 Å)", "Ag": "6 Al (2 at 2.65 and 4 at 2.66 Å) and 3 Sr (1 at 3.15 and 2 at 3.37 Å)", "Al1": "2 Ir at 2.55 Å, 1 Ag at 2.65 Å, 3 Al (1 at 2.66 and 2 at 2.81 Å) and 5 Sr (1 at 3.40, 2 at 3.56 and 2 at 3.64 Å)", "Al2": "1 Ir at 2.51 Å, 2 Ag at 2.66 Å, 3 Al (2 at 2.81 and 1 at 3.02 Å) and 5 Sr (2 at 3.44, 1 at 3.48 and 2 at 3.71 Å)"}, "lowest_mixture_of_other_formulas": [{"formula": "Sr2Ir3Al9", "space_group": "Cmcm", "share_of_atoms": 0.583, "formation_energy_eV_per_atom": -0.737, "structure_is_by_analogy": true}, {"formula": "SrAg", "space_group": "Pnma", "share_of_atoms": 0.217, "formation_energy_eV_per_atom": -0.289, "structure_is_from": "the Materials Project"}, {"formula": "SrAl2", "space_group": "Imma", "share_of_atoms": 0.15, "formation_energy_eV_per_atom": -0.3, "structure_is_from": "the Materials Project"}, {"formula": "SrAg2Al3", "space_group": "P6/mmm", "share_of_atoms": 0.05, "formation_energy_eV_per_atom": -0.302, "structure_is_from": "Alexandria"}], "energy_above_that_mixture_meV_per_atom": 58}, "notes_on_the_results": {"notes": ["No moments survive from a start with parallel spins."]}, "run_times": {"relaxation_and_ground_state": ["The learned potential PET-MAD, first guess at the structure, which DFT may not use (8 atoms): 10 s on 4 vCPUs (Intel Xeon).", "r²SCAN single point, 4 runs (8 atoms): from 16 s (162 k-points, light settings) to 39 s (540 k-points) on 4 vCPUs (Intel Xeon), summing to 1.9 min.", "r²SCAN relaxation (8 atoms, 240 k-points, 6 steps): 10 s on 16 vCPUs (Intel Xeon).", "r²SCAN single point with band energies (8 atoms, 240 k-points, bands at 204 k-points): 9 s on 16 vCPUs (AMD EPYC).", "r²SCAN single point with density of states (8 atoms, 108 k-points, 864-point k-mesh for the density of states): 36 s on 4 vCPUs (Intel Xeon).", "r²SCAN+SOC single point with density of states (8 atoms, 108 k-points, 864-point k-mesh for the density of states): 21 s on 16 vCPUs (AMD EPYC).", "Together these used 21 vCPU-minutes."]}}